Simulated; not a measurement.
{"formula": "Co2Al5", "space_group": "P6_3/mmc", "property": "sound speeds, the Debye temperature, and rough estimates of the thermal conductivity", "method": {"name": "Christoffel's equation for sound, starting from the crystal as relaxed in optB86b-vdW", "program": "VASP 6.6.1", "run_in": "optB86b-vdW", "by_quantity": ["Debye temperature, longitudinal speed of sound, transverse speed of sound: optB86b-vdW, from the elastic constants"], "in_general": "The elastic constants, from strained cells in the ground state's own method, give the speeds and the Debye temperature. Cahill's model gives the conductivity of a glass, and Slack's formula a rough one for the crystal, with no scattering calculated and the anharmonicity guessed from Poisson's ratio. In our test on 51 measured crystals, with r²SCAN's elastic constants, Slack's was typically off by a factor of 2.6, either way. The ground state's own program gives the stresses. Our own scripts fit the elastic constants to them, and apply the published formulas."}, "values": {"longitudinal_sound_speed_of_a_polycrystal_in_km/s": 7.47, "shear_sound_speed_of_a_polycrystal_in_km/s": 4.42, "Debye_mean_of_the_sound_speeds_in_km/s": 4.89, "highest_sound_speed_in_any_direction_in_km/s": 7.83, "lowest_sound_speed_in_any_direction_in_km/s": 4.09, "acoustic_impedance_of_a_polycrystal_in_MRayl": 32.8, "Debye_temperature_from_the_elastic_constants_in_K": 609, "least_lattice_thermal_conductivity_at_300_K_by_Cahill's_model_in_W/(m_K)": 1.26, "lattice_thermal_conductivity_at_300_K_by_Slack's_formula_in_W/(m_K)": null}, "structure": {"cell": {"a": 7.645, "c": 7.556}, "sites": [["Co", "2c", "1/3", "2/3", 0.25], ["Co", "6h", 0.8724, 0.7448, 0.25], ["Al", "2a", 0, 0, 0], ["Al", "6h", 0.5322, 0.0644, 0.25], ["Al", "12k", 0.1944, 0.3888, 0.0601]], "relaxed_in": "optB86b-vdW", "starting_structure": "a measured one from the Crystallography Open Database"}, "notes_on_the_results": {"notes": ["Sound, from the elastic constants by VASP's optB86b-vdW: in a polycrystal 7.47 km/s lengthwise and 4.42 in shear, from a bulk modulus of 131 GPa, a shear modulus of 85.9 GPa and a density of 4.39 g/cm³. Its acoustic impedance is 32.8 MRayl.", "The three waves' speeds in km/s are 7.29, 4.63 and 4.09 along a; 7.83, 4.63 and 4.63 along c. Over all directions they range from 4.09 to 7.83.", "Debye temperature: 609 K, from a mean speed of 4.89 km/s, which is over the single crystal's directions and weights the slowest waves most.", "Cahill's model gives 1.26 W/(m K) at 300 K for the conductivity that its lattice would have as a glass, which is roughly the least that it could have.", "In optB86b-vdW it is a metal, whose electrons carry and scatter heat, so Slack's estimate is left out."]}, "run_times": {"this_calculation": ["The learned potential PET-OMat, finite-difference Hessian to precondition DFT's relaxation, 4 runs (28 atoms): 9 to 11 s each on 4 vCPUs (Intel Xeon), summing to 40 s.", "VASP, optB86b-vdW relaxation in a fixed cell for the elastic constants, 4 runs (28 atoms, 8×8×8 k-mesh): from 9.6 min (2 steps) to 46 min (3 steps) on 32 vCPUs, summing to 2.0 h.", "Together these used 63 vCPU-hours."]}}